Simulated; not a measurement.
{"formula": "BaLuCuTe2Se", "space_group": "Cmcm", "property": "orbital make-up of the electronic states", "method": {"name": "r²SCAN+rVV10, with Löwdin's projections of the states", "program": "our DFT code", "known_error": "In our tests on 61 crystals, our DFT code and VASP agreed within 0.05 eV on a centre and 1 point on a share nine times in ten, but another choice of orbitals often changes a share by 10 to 60% of itself, and typically moves a centre by 0.1 eV, or by 0.3 for an early metal's d and 0.7 for a metal's p."}, "notes": ["Our DFT code projects the states on free atoms' orbitals, made orthogonal by Löwdin's method, and our own script averages over energy, so counts and shares are approximate.", "A shell's centre is the mean energy of the middle 80% of its filled states, over all its element's atoms, and its marks are the means around their 10% and 90% points. Its count includes its share of the bonds, so a formally empty shell has one too.", "Energies are from the valence-band top, and states are counted down to −12 eV, or −17 for Ba 5p, Lu 5d, Te 5s, Te 5p and Se 4p. A shell may have gaps between its marks, so its centre is a mean and needn't be a level. Weight in a distant band can pull a mark far out, and the centre too.", "The shares of the highest filled and the lowest empty state are means over any states that are degenerate with them. Those within 0.3 eV can differ, since a flatter band nearby can outweigh that state.", "The rest of the states lies in shells that aren't named, such as most elements' outer s, or in no orbital, as between the atoms. Most metals' empty p shells aren't projected on, so their neighbours' counts and shares take in part of that weight.", "The empty d shell of Ba is projected on for the shares, and not for the counts.", "The d shells of Ba and Lu are wide enough to take in part of the neighbours' states, so their weight in the filled states can be too high.", "r²SCAN puts Lu's filled 4f levels too high, so their centre is too shallow.", "These states are calculated without spin–orbit coupling, which would split Ba 5p, Lu 4f, Se 4p and Te 5p.", "The remaining notes are on the crystal's structure and ground state.", "r²SCAN+rVV10 puts Cu's and Ag's filled d levels too high, so such a compound's gap is typically 0.6 to 1.1 eV too narrow, and can close.", "With spin–orbit coupling a gap in r²SCAN+rVV10 is usually too narrow, so it needn't be nearer the real one than the gap without."], "structure": {"cell": {"a": 4.284, "b": 14.624, "c": 10.709}, "sites": [["Ba", "4c", 0, 0.2677, 0.25], ["Lu", "4a", 0, 0, 0], ["Cu", "4c", 0, 0.5285, 0.25], ["Te", "8f", 0, 0.3618, 0.5574], ["Se", "4c", 0, 0.9386, 0.25]], "relaxed_in": "r²SCAN+rVV10", "starting_structure": "a calculated one from the Open Quantum Materials Database"}, "values": {"filled_shells": {"Ba 5p": {"electrons_per_atom": 6.0, "centre_eV": -13.54, "lower_mark_eV": -14.1, "upper_mark_eV": -12.6}, "Lu 5d": {"electrons_per_atom": 2.0, "centre_eV": null, "lower_mark_eV": null, "upper_mark_eV": -1.2}, "Lu 4f": {"electrons_per_atom": 14.0, "centre_eV": -5.3, "lower_mark_eV": -5.3, "upper_mark_eV": -5.3}, "Cu 3d": {"electrons_per_atom": 9.8, "centre_eV": -2.11, "lower_mark_eV": -3.4, "upper_mark_eV": -1.0}, "Te 5s": {"electrons_per_atom": 1.8, "centre_eV": -10.95, "lower_mark_eV": -11.5, "upper_mark_eV": -9.2}, "Te 5p": {"electrons_per_atom": 4.9, "centre_eV": -2.52, "lower_mark_eV": -4.3, "upper_mark_eV": -0.9}, "Se 4p": {"electrons_per_atom": 5.0, "centre_eV": -3.4, "lower_mark_eV": -4.9, "upper_mark_eV": -1.0}}, "shares_within_0.3_eV_of_the_valence_band_top_percent": {"Te 5p": 46, "Cu 3d": 26, "Se 4p": 22, "Lu 5d": 2, "Ba 5d": 1, "the rest": 2}, "shares_within_0.3_eV_of_the_conduction_band_bottom_percent": {"Lu 5d": 44, "Ba 5d": 36, "Cu 3d": 4, "Te 5p": 4, "Se 4p": 3, "the rest": 8}, "shares_of_the_highest_filled_state_percent": {"Te 5p": 48, "Se 4p": 26, "Cu 3d": 25, "the rest": 1}, "shares_of_the_lowest_empty_state_percent": {"Lu 5d": 45, "Ba 5d": 36, "Cu 3d": 6, "Se 4p": 3, "Te 5p": 2, "the rest": 8}}, "ground_state": {"method": "r²SCAN+rVV10", "program": "our DFT code", "energy_above_hull_meV_per_atom": 1, "magnetic_order": "none"}, "notes_on_the_results": {"notes": ["Part of Lu 5d lies far down, among the s bands, which pull its lower mark down to −11.4 eV, and can pull its centre too, which comes out at −3.71 eV, so neither is given as a value.", "The highest energy at which Ba 5p holds most of the states is −13.18 eV, with no empty range between that and the next filled states."]}, "run_times": {"this_property": ["Our DFT code, r²SCAN+rVV10 single point with density of states, 2 runs (12 atoms, 147 k-points, 1,176-point k-mesh for the density of states): 93 s to 1.7 min each on 16 vCPUs (Intel Xeon).", "Of these, the runs added for the analysis of the shells (methods run: r²SCAN+rVV10) used 27 vCPU-minutes.", "Of these, the runs added for the analysis of the band edges (methods run: r²SCAN+rVV10) used 25 vCPU-minutes.", "A calculation may also rest on runs that weren't added for it."]}}